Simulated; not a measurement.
{"formula": "PdIn", "space_group": "Pm-3m", "property": "relaxed structure and ground state", "method": {"name": "vdW-DF3-opt2", "program": "VASP 6.6.1", "in_general": "The crystal is relaxed with density functional theory in VASP, a plane-wave PAW code, using vdW-DF3-opt2, a nonlocal van der Waals functional, with spin. DFT starts from a learned potential's guess (PET-MAD or PET-OMat) where that lies near the starting structure, and from the starting structure too where the guess goes far. A few collinear magnetic orders are tried wherever a moment survives, and the relaxation keeps the starting symmetry unless such an order lowers it. All this is at 0 K, for perfectly ordered crystals, without zero-point energy, spin–orbit coupling or a Hubbard U. VASP gives the energies, forces and stresses, and our own optimiser moves the atoms and the cell, with the stress corrected for the finite cutoff."}, "values": {"volume_Å3_per_atom": 17.53, "density_g_per_cm3": 10.48, "formation_energy_eV_per_atom": -0.495, "band_gap_eV": 0.0, "magnetic_order": "none"}, "structure": {"cell": {"a": 3.273}, "sites": [["Pd", "1a", 0, 0, 0], ["In", "1b", 0.5, 0.5, 0.5]], "relaxed_in": "vdW-DF3-opt2", "starting_structure": "a calculated one from the Materials Project", "before_relaxation": {"space_group": "Pm-3m", "cell": {"a": 3.272}, "sites": [["Pd", "1a", 0, 0, 0], ["In", "1b", 0.5, 0.5, 0.5]]}}, "notes_on_the_results": {"notes": ["Relaxed PdIn: space group Pm-3m, 2 atoms in the primitive cell, 17.53 Å³ per atom, 10.48 g/cm³", "Neighbours: Pd has 8 In at 2.83 Å and 6 Pd at 3.27 Å. In has 8 Pd at 2.83 Å and 6 In at 3.27 Å.", "Formation energy: −0.495 eV per atom, from fcc Pd (space group Fm-3m, ferromagnetic in vdW-DF3-opt2, unlike the real metal) and tetragonal In (space group I4/mmm).", "Magnetism: no moments. No lower state came from starting with parallel spins.", "Band gap (vdW-DF3-opt2): none, so it is a metal. The density of states at the Fermi level, averaged over about 0.1 eV, is 0.38 per eV per atom."]}, "run_times": {"this_calculation": ["VASP, vdW-DF3-opt2 single point, 3 runs (2 atoms, light settings): from 15 s (128 k-points, spin-polarised) to 21 s (1,024 k-points, spin-polarised) on 16 vCPUs, summing to 54 s.", "The learned potential PET-OMat, finite-difference Hessian to precondition DFT's relaxation, 2 runs (2 atoms): 10 to 11 s each on 4 vCPUs (Intel Xeon).", "VASP, vdW-DF3-opt2 relaxation, 2 runs (2 atoms, 3 steps): 37 s (1,372 k-points) and 50 s (3,456 k-points) on 16 vCPUs.", "VASP, vdW-DF3-opt2 single point with band energies (2 atoms, 1,372 k-points, bands at 140 k-points): 30 s on 16 vCPUs (AMD EPYC).", "Together these used 47 vCPU-minutes."]}}